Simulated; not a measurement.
{"formula": "Sb2OSe2", "space_group": "C2/m", "property": "Bader charges", "method": {"name": "r²SCAN+rVV10, with Bader's analysis of the density", "program": "our DFT code", "known_error": "In our tests on over 100 crystals, our DFT code's and VASP's mean charges of an element differed by 0.01 e in the median, and by about 0.3 e at most, in perchlorates, where our DFT code's match a calculation with all the electrons."}, "notes": ["Sites are numbered by element in the order of the structure's list, and are given only where an element's atoms differ by 0.05 e or more.", "A Bader charge is not an oxidation state: in a salt it's usually smaller, and in an alloy it also counts how the atoms share the space.", "Our own script averages the atoms' charges, and gives any maximum of the density on a bond between two like atoms of a non-metal or metalloid to those atoms.", "The values leave out spin–orbit coupling.", "The remaining notes are on the crystal's structure and ground state.", "Without spin–orbit coupling, a narrow gap in r²SCAN+rVV10 of a compound of Sb, Te, Hg or Tl can be too wide as well as too narrow."], "structure": {"cell": {"a": 11.375, "b": 4.106, "c": 10.528, "beta": 103.53}, "sites": [["Sb", "4i", 0.1144, 0, 0.3786], ["Sb", "4i", 0.2009, 0, 0.8713], ["O", "4i", 0.2587, 0, 0.0677], ["Se", "4i", 0.3462, 0, 0.413], ["Se", "4i", 0.413, 0, 0.8119]], "relaxed_in": "r²SCAN+rVV10", "starting_structure": "a calculated one, made by putting other elements into a structure from the Materials Project or the Crystallography Open Database and relaxing it with the learned potential PET-OMat"}, "values": {"mean_charges_e": {"Sb": 1.35, "O": -1.29, "Se": -0.71}, "charges_of_unlike_sites_e": {"Sb1": 1.02, "Sb2": 1.68, "Se1": -0.73, "Se2": -0.68}, "mean_basin_volumes_Å3": {"Sb": 22.2, "O": 13.9, "Se": 30.6}}, "ground_state": {"method": "r²SCAN+rVV10", "program": "our DFT code", "energy_above_hull_meV_per_atom": 6, "magnetic_order": "none"}, "run_times": {"this_property": ["Our DFT code, r²SCAN+rVV10 single point with Bader charges (10 atoms, 180 k-points): 11 s on 16 vCPUs (AMD EPYC)."]}}